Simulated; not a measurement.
{"formula": "Ge", "space_group": "P6_3/mmc", "property": "thermal expansion", "method": {"name": "the quasi-harmonic approximation to first order (Grüneisen's relation), by finite displacements in r²SCAN", "program": "The DFT code for the forces and stresses, with our own scripts for the phonons and their sums", "known_error": "In our test of r²SCAN on 31 insulators without moments, mostly simple and all bonded in three dimensions, the mean coefficient near 300 K was typically 9% from the measured one, and nine in ten were within 20%, while the seven whose axes were compared, all uniaxial, were typically 1 × 10⁻⁶/K off along an axis and 4 at worst, which a crystal that expands more may exceed."}, "notes": ["The phonons are frozen waves at 14 special wavevectors, in supercells of up to 48 atoms, with the crystal pulled and pushed by up to 0.8%.", "The modes and the stiffness are kept as at 0 K, so above 300 K a real crystal's coefficient usually rises further than these do.", "The full quasi-harmonic approximation, which lets the crystal soften as it swells and here, as a simplification, takes each frequency as a straight line in the strain, is no surer than the first order.", "The listed modes are at the volume of 0 K, and their Grüneisen parameters are for pressure from all sides. A single mode's is less sure than a group's, above all at a low frequency.", "Left out are defects, melting and other changes of phase, and any anharmonicity beyond the modes' shift with strain.", "A mean coefficient is over the directions, and at one temperature unless a range is named. The bulk moduli are Reuss's bound. Those at 0 and 300 K are the static lattice's at those temperatures' volumes, so they have only the softening that comes from swelling. The modes are grouped by frequency, and their Grüneisen parameters are weighted by heat capacity. Those, the thermal pressures and any compliances are at the volume of 0 K with zero-point motion, and the mean coefficient is the thermal pressure over three times the modulus there.", "Wavevectors q are in the reciprocal axes of the conventional cell."], "caution": "The crystal's structure or ground state is in some doubt; see the notes after the results.", "values": {"mean_linear_expansion_at_300_K_1e-6_per_K": 6.5, "expansion_by_axis_at_300_K_1e-6_per_K": {"a": 6.5, "b": 6.5, "c": 6.6}, "thermal_pressure_by_axis_at_300_K_MPa_per_K": {"a": 1.4, "b": 1.4, "c": 1.4}, "compliances_at_0_K_per_TPa": {"S11 + S12": 5.62, "S13": -0.8, "S33": 6.33}, "mean_linear_expansion_by_temperature_1e-6_per_K": {"100 K": 2.9, "200 K": 5.7, "300 K": 6.5, "400 K": 6.9, "500 K": 7.1, "700 K": 7.2, "1000 K": 7.3, "1300 K": 7.4}, "mean_linear_expansion_from_300_to_1000_K_1e-6_per_K": 7.1, "fully_quasi_harmonic_expansion_at_300_K_1e-6_per_K": 6.7, "mean_gruneisen_parameter_at_300_K": 0.82, "mean_frequency_by_third_of_the_modes_cm-1": {"lowest": 86, "middle": 207, "highest": 275}, "gruneisen_parameter_by_third_of_the_modes": {"lowest": 0.0, "middle": 1.2, "highest": 1.3}, "part_of_mean_expansion_by_third_of_the_modes_1e-6_per_K": {"lowest": 0.0, "middle": 3.2, "highest": 3.3}, "thermal_pressure_at_300_K_MPa_per_K": 1.4, "zero_point_swelling_percent_of_volume": 0.39, "volume_at_300_K_Å3_per_atom": 22.98, "density_at_300_K_g_per_cm3": 5.25, "static_bulk_modulus_GPa": 71, "bulk_modulus_at_0_K_GPa": 70, "bulk_modulus_at_300_K_GPa": 69, "heat_capacity_at_constant_pressure_at_300_K_J_per_K_mol_atoms": 23.2, "specific_heat_at_300_K_J_per_g_K": 0.319, "calculated_wavevectors": [{"at": "q = (0, 0, 1/6)", "percent_of_zone": 1.9, "modes_as_cm-1_and_gruneisen_parameter": [[12, 0.4], [12, 0.4], [23, 1.5], [49, -0.1], [49, -0.1], [58, -0.4], [58, -0.4], [62, -1.0], [62, -1.0], [114, 1.4], [153, 1.3], [214, 0.9], [241, 1.43], [271, 1.18], [281, 1.31], [281, 1.31], [281, 1.28], [281, 1.28], [282, 1.18], [286, 1.17], [286, 1.17], [291, 1.14], [293, 1.09], [293, 1.09]]}, {"at": "A", "percent_of_zone": 0.9, "modes_as_cm-1_and_gruneisen_parameter": [[34, 0.2], [34, 0.2], [34, 0.2], [34, 0.2], [61, -0.8], [61, -0.8], [61, -0.8], [61, -0.8], [70, 1.4], [70, 1.4], [187, 1.14], [187, 1.14], [258, 1.22], [258, 1.22], [281, 1.32], [281, 1.32], [281, 1.32], [281, 1.32], [287, 1.2], [287, 1.2], [290, 1.13], [290, 1.13], [290, 1.13], [290, 1.13]]}, {"at": "q = (1/6, 0, 1/6)", "percent_of_zone": 11.1, "modes_as_cm-1_and_gruneisen_parameter": [[45, 0.3], [47, 0.4], [65, 0.1], [71, -0.1], [74, -0.6], [79, 0.5], [84, 1.2], [92, 0.5], [98, 0.3], [121, 1.2], [147, 1.1], [191, 0.87], [231, 1.51], [257, 1.27], [270, 1.23], [273, 1.36], [275, 1.3], [278, 1.23], [279, 1.28], [281, 1.31], [282, 1.2], [286, 1.14], [286, 1.15], [289, 1.09]]}, {"at": "q = (1/6, 0, 1/2)", "percent_of_zone": 5.6, "modes_as_cm-1_and_gruneisen_parameter": [[55, 0.2], [55, 0.2], [60, 0.5], [60, 0.5], [74, -0.4], [74, -0.4], [96, 0.4], [96, 0.4], [100, 1.2], [100, 1.2], [172, 1.05], [172, 1.05], [244, 1.34], [244, 1.34], [273, 1.34], [273, 1.34], [276, 1.28], [276, 1.28], [282, 1.24], [282, 1.24], [283, 1.17], [283, 1.17], [287, 1.09], [287, 1.09]]}, {"at": "q = (1/3, 0, 1/6)", "percent_of_zone": 11.1, "modes_as_cm-1_and_gruneisen_parameter": [[62, -0.5], [72, -0.1], [76, -0.4], [80, -0.5], [82, -0.8], [85, 0.1], [96, 0.1], [120, 0.2], [148, 1.2], [175, 1.11], [183, 1.1], [199, 1.19], [217, 1.39], [247, 1.29], [260, 1.28], [266, 1.48], [268, 1.41], [268, 1.38], [270, 1.15], [272, 1.34], [275, 1.31], [278, 1.3], [281, 1.23], [284, 1.28]]}, {"at": "q = (1/3, 0, 1/2)", "percent_of_zone": 5.6, "modes_as_cm-1_and_gruneisen_parameter": [[68, -0.3], [68, -0.3], [74, -0.1], [74, -0.1], [81, -0.7], [81, -0.7], [110, 0.2], [110, 0.2], [162, 1.1], [162, 1.1], [190, 1.15], [190, 1.15], [231, 1.34], [231, 1.34], [266, 1.31], [266, 1.31], [266, 1.46], [266, 1.46], [273, 1.26], [273, 1.26], [277, 1.27], [277, 1.27], [282, 1.27], [282, 1.27]]}, {"at": "q = (1/2, 0, 1/6)", "percent_of_zone": 5.6, "modes_as_cm-1_and_gruneisen_parameter": [[64, -0.9], [74, -0.6], [77, -0.7], [80, -1.2], [80, -0.8], [84, -0.4], [108, 0.2], [108, 0.1], [184, 1.1], [190, 1.03], [213, 0.88], [223, 1.04], [236, 1.46], [236, 1.09], [238, 1.46], [243, 1.32], [264, 1.52], [265, 1.53], [267, 1.46], [270, 1.39], [271, 1.4], [276, 1.33], [280, 1.28], [282, 1.31]]}, {"at": "L", "percent_of_zone": 2.8, "modes_as_cm-1_and_gruneisen_parameter": [[71, -0.7], [71, -0.7], [81, -1.0], [81, -1.0], [88, 0.1], [88, 0.1], [99, -0.1], [99, -0.1], [196, 0.79], [196, 0.79], [208, 1.24], [208, 1.24], [236, 1.2], [236, 1.2], [241, 1.43], [241, 1.43], [265, 1.5], [265, 1.5], [267, 1.47], [267, 1.47], [276, 1.32], [276, 1.32], [280, 1.31], [280, 1.31]]}, {"at": "q = (1/6, 1/6, 1/6)", "percent_of_zone": 11.1, "modes_as_cm-1_and_gruneisen_parameter": [[70, 0.2], [77, 0.4], [80, 0.1], [89, 0.3], [93, 0.2], [95, 0.1], [98, 0.1], [115, 0.2], [123, 1.1], [151, 1.1], [161, 1.1], [185, 1.09], [219, 1.41], [248, 1.28], [262, 1.26], [266, 1.25], [268, 1.34], [270, 1.4], [271, 1.39], [273, 1.41], [273, 1.36], [276, 1.27], [281, 1.22], [283, 1.2]]}, {"at": "q = (1/6, 1/6, 1/2)", "percent_of_zone": 5.6, "modes_as_cm-1_and_gruneisen_parameter": [[67, -0.1], [67, -0.1], [84, 0.4], [84, 0.4], [96, 0.1], [96, 0.1], [109, 0.2], [109, 0.2], [137, 1.2], [137, 1.2], [173, 1.14], [173, 1.14], [233, 1.33], [233, 1.33], [266, 1.35], [266, 1.35], [268, 1.32], [268, 1.32], [273, 1.39], [273, 1.39], [278, 1.24], [278, 1.24], [279, 1.23], [279, 1.23]]}, {"at": "q = (1/3, 1/6, 1/6)", "percent_of_zone": 22.2, "modes_as_cm-1_and_gruneisen_parameter": [[77, -0.5], [84, -0.2], [93, 0.2], [93, 0.0], [103, 0.2], [104, 0.1], [105, -0.1], [115, 0.2], [164, 1.1], [185, 1.01], [194, 1.05], [202, 1.22], [210, 1.27], [232, 1.35], [240, 1.34], [243, 1.26], [263, 1.49], [266, 1.49], [268, 1.47], [269, 1.49], [272, 1.37], [274, 1.4], [276, 1.36], [280, 1.31]]}, {"at": "q = (1/3, 1/6, 1/2)", "percent_of_zone": 11.1, "modes_as_cm-1_and_gruneisen_parameter": [[80, -0.2], [80, -0.2], [96, 0.1], [96, 0.1], [103, 0.1], [103, 0.1], [107, 0.1], [107, 0.1], [176, 1.03], [176, 1.03], [197, 1.09], [197, 1.09], [220, 1.37], [220, 1.37], [243, 1.3], [243, 1.3], [265, 1.49], [265, 1.49], [267, 1.5], [267, 1.5], [274, 1.36], [274, 1.36], [278, 1.34], [278, 1.34]]}, {"at": "q = (1/3, 1/3, 1/6)", "percent_of_zone": 3.7, "modes_as_cm-1_and_gruneisen_parameter": [[80, -0.5], [92, -0.2], [92, -0.2], [108, 0.2], [115, 0.3], [115, 0.3], [121, 0.2], [121, 0.2], [177, 1.24], [189, 1.07], [189, 1.07], [207, 1.01], [216, 1.43], [216, 1.43], [219, 1.3], [219, 1.41], [263, 1.46], [263, 1.46], [270, 1.54], [270, 1.54], [270, 1.4], [272, 1.44], [278, 1.4], [278, 1.4]]}, {"at": "H", "percent_of_zone": 1.9, "modes_as_cm-1_and_gruneisen_parameter": [[89, -0.3], [89, -0.3], [94, 0.0], [94, 0.0], [119, 0.2], [119, 0.2], [119, 0.3], [119, 0.3], [189, 1.09], [189, 1.09], [191, 1.14], [191, 1.14], [216, 1.43], [216, 1.43], [219, 1.32], [219, 1.32], [263, 1.45], [263, 1.45], [268, 1.56], [268, 1.56], [271, 1.42], [271, 1.42], [280, 1.38], [280, 1.38]]}]}, "measured": ["Measured on Ge (Fd-3m): Grüneisen parameter 0.77 (298 K, heat capacity taken from Debye model, expansion and bulk modulus).", "Measured on Ge (Fd-3m): Grüneisen parameter 0.7 (single crystal, from expansion and compressibility).", "Measured on Ge (phase not stated): bulk modulus 77 GPa (powder, from equation-of-state fit, energy-dispersive X-ray diffraction).", "Measured on Ge (4-coordinated, Fd-3m): bulk modulus 75 GPa.", "Measured on Ge (diamond, Fd-3m): bulk modulus 75 GPa (single crystal, adiabatic).", "Measured on Ge (diamond cubic, Fd-3m): density 5.323 g/cm³ (293 K).", "Measured on Ge (α, Fd-3m): density 5.32 g/cm³.", "Measured on Ge (Fd-3m): density 5.36 g/cm³ (298 K).", "Measured on Ge (Fd-3m): heat capacity 23.4 J/(mol K) (293 K, listed as c_v).", "Measured on Ge (cubic, Fd-3m): heat capacity 23.4 J/(mol K) (single crystal).", "Measured on Ge (diamond cubic, Fd-3m): heat capacity 23.3 J/(mol K) (300 K).", "Measured on Ge (diamond cubic, Fd-3m): linear thermal expansion coefficient 5.75 10⁻⁶/K (298 K).", "Measured on Ge (diamond, Fd-3m): linear thermal expansion coefficient 5.57 10⁻⁶/K.", "Measured on Ge (diamond cubic, Fd-3m): linear thermal expansion coefficient 5.7 10⁻⁶/K (298 K).", "Measured on Ge (cubic, Fd-3m): linear thermal expansion coefficient 6.1 10⁻⁶/K.", "Measured on Ge (Fd-3m): linear thermal expansion coefficient 6.1 10⁻⁶/K (273 to 373 K).", "Measured on Ge (diamond, Fd-3m): linear thermal expansion coefficient 5.8 10⁻⁶/K.", "Measured on Ge (Fd-3m): linear thermal expansion coefficient 5.7 10⁻⁶/K (300 K).", "Measured on Ge (diamond, Fd-3m): linear thermal expansion coefficient 6 10⁻⁶/K (298 K).", "Measured on Ge (Fd-3m): volume 22.64 Å³/atom (298 K, diffraction).", "Measured on Ge (Fd-3m): volume 22.63 Å³/atom (diffraction)."], "structure": {"cell": {"a": 4.004, "c": 13.144}, "sites": [["Ge", "4e", 0, 0, 0.0932], ["Ge", "4f", "1/3", "2/3", 0.1559]], "relaxed_in": "r²SCAN", "starting_structure": "a calculated one from the Materials Project"}, "ground_state": {"method": "r²SCAN", "program": "dft", "energy_above_hull_meV_per_atom": 8, "magnetic_order": "none"}, "notes_on_the_results": {"notes": ["As a check, a set that samples the zone more coarsely (4 special wavevectors, in supercells of up to 32 atoms) gives a mean coefficient of 6.4 × 10⁻⁶/K and a mean Grüneisen parameter of 0.80, both at 300 K. Along an axis the two sets' coefficients differ by up to 0.2 × 10⁻⁶/K. Both sets were chosen by the learned potentials PET-OMAD and PET-MAD, which give 8.6 and 8.0 × 10⁻⁶/K for the mean coefficient at 300 K, on structures that the potentials relaxed and DFT didn't.", "In the coarser set of wavevectors, the Grüneisen parameters of the groups of modes differ by up to 0.07, and their mean frequencies by up to 1%.", "Modes with a negative Grüneisen parameter cancel 6% of what the rest adds to the mean coefficient. In the coarser set that share is 8%.", "In DFT the crystal has no imaginary mode at the wavevectors that were calculated for these numbers, near the volume that zero-point motion gives it. The electrons are smeared by 0.25 eV, which can hide an instability that comes from states near the Fermi level. The crystal is stable throughout the zone in the learned potentials PET-OMAD, PET-MAD and PET-OMat, on structures that the potentials relaxed and DFT didn't.", "A separate calculation of its harmonic spectrum, by frozen waves, found no imaginary mode at its own wavevectors.", "The remaining notes are on the crystal's structure and ground state.", "Another structure of this formula, a measured one (COD 9011999) in space group Fd-3m, lies 7 meV per atom below the crystal.", "In r²SCAN, a gap as narrow as this crystal's is often half the real one, or less."]}, "run_times": {"this_property": ["The learned potential PET-OMAD, relaxation, and quasi-harmonic phonons in supercells (8-atom unit cell): 1.9 min on 4 vCPUs (AMD EPYC).", "The learned potential PET-MAD, relaxation, and quasi-harmonic phonons in supercells (8-atom unit cell): 2.6 min on 4 vCPUs (AMD EPYC).", "The learned potential PET-OMat, relaxation, and quasi-harmonic phonons in supercells (8-atom unit cell): 1.9 min on 4 vCPUs (AMD EPYC).", "r²SCAN single point (8 atoms, 576 k-points): 13 s on 4 vCPUs (AMD EPYC).", "r²SCAN single point, 13 runs (8 atoms, 576 k-points): 16 to 22 s each on 4 vCPUs (AMD EPYC), summing to 4.1 min.", "r²SCAN single point, 300 runs: from 8 s (16 atoms, 80 k-points) to 1.9 min (48 atoms, 64 k-points) on 16 vCPUs (AMD EPYC), summing to 4.4 h.", "Together these used 71 vCPU-hours."]}}